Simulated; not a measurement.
{"material": "amorphous Mo₄₆B₃₄Al₂₀", "family": "amorphous metals", "design": {"base": "Mo", "second": "B", "second_percent": 34, "third": "Al", "third_percent": 20, "fourth": null, "fourth_percent": 0}, "nominal_atomic_percent": {"Al": 20.0, "B": 34.0, "Mo": 46.0}, "method": "One cell of this glass, which learned potentials quenched from the melt and DFT then relaxed. One cell's values scatter about the glass's. So fast a quench leaves more disorder than a real glass has, and the composition may really crystallise or unmix. VASP then calculated the cells in r²SCAN at one k-point, without spin. A cell counts as relaxed if no force is over 0.15 eV/Å. For the moduli, our DFT code relaxed the atoms of this cell further, to a tolerance of 0.01 eV/Å, in r²SCAN at one k-point, at VASP's volume and with spin treated as in VASP. No atom moved by more than 0.01 Å. Our DFT code then relaxed the atoms again under each of six strains, at ±1%. A cell gives no moduli if an atom then moves by over 0.15 Å. One k-point is coarse for a metal, so a finer mesh could move the moduli either way. The moduli are Voigt's averages, an upper bound. Neighbours are counted within the mean of their solid-angle shells (but within 0.4 Å of the sum of their covalent radii for a pair of B or P with B, Si, P or Ge), and their means are over the atoms. The mean bond length averages each kind of bond's median. The formation energy is from the elements' crystals and molecules, whose runs had their own cutoff and k-meshes, with no correction.", "check_against_measurements": {"summary": "Against measurements on amorphous metals, this method's mean error, and its root-mean-square error in a change, were: density 3% high and 9% (31 cases); Young's modulus 9% low and 17% (58 cases, and 2 with no value). Over amorphous materials of all sorts, they were 1% high and 2% for 50 bond lengths, and 1% high and 13% for 53 coordination numbers. No formation energy or thermal conductivity was compared. Magnetisations were compared almost only for alloys rich in Fe, Co and Ni. The spins start parallel, so a dilute alloy can keep a moment here and really be no ferromagnet, as Co₄₅Y₅₅ did, with 0.12 T. Moduli for which DFT relaxed the atoms under strain, as here, weren't compared with measurements. In those that were, a learned potential proposed how the atoms shift, which relaxes them less fully, and so gives stiffer values. So this record's method is probably further below measured moduli, on average, than that comparison shows.", "properties": {"density": {"bar": "missed, with an error in a change of 9%, against a bar of 5.5% and 80% for predicting no change", "least_change_taken_as_resolved": "10%"}, "Young's modulus": {"bar": "unchecked", "least_change_taken_as_resolved": "22%"}}}, "atoms_in_the_cell": {"Al": 20, "B": 34, "Mo": 46}, "density_g_per_cm3": 7.097, "youngs_modulus_gpa": 185.164, "mean_coordination": 11.26, "mean_bond_length_angstrom": 2.576, "formation_energy_ev_per_atom": -0.078, "bulk_modulus_gpa": 203.864, "shear_modulus_gpa": 68.649, "failures": [], "structure_from_the_learned_potential": {"cubic_cell_side_angstrom": 10.746, "positions_angstrom": {"Al": [[6.346, 10.01, 2.111], [8.768, 0.474, 6.774], [8.14, 8.158, 1.418], [7.236, 3.354, 2.45], [7.603, 8.502, 4.19], [3.415, 6.55, 0.136], [8.82, 9.25, 8.655], [10.021, 7.6, 6.027], [8.989, 4.425, 3.884], [0.011, 2.062, 3.375], [7.798, 4.13, 9.835], [7.962, 3.114, 6.888], [6.268, 3.681, 5.036], [6.073, 6.274, 9.779], [0.766, 0.22, 1.258], [2.175, 9.263, 10.084], [2.548, 0.574, 7.731], [8.855, 10.72, 0.195], [6.021, 4.666, 7.63], [5.497, 7.485, 1.54]], "B": [[5.282, 4.211, 3.191], [2.692, 5.362, 4.893], [9.98, 6.401, 0.999], [10.39, 8.823, 4.311], [4.299, 9.812, 9.639], [4.183, 8.641, 0.12], [0.901, 3.905, 1.825], [5.384, 9.54, 8.353], [10.369, 1.034, 5.344], [0.936, 2.516, 0.876], [7.726, 1.11, 2.368], [4.315, 2.446, 0.919], [3.304, 2.638, 8.787], [6.862, 10.218, 7.798], [0.249, 2.05, 10.221], [2.477, 10.336, 5.747], [5.831, 10.196, 4.321], [0.463, 8.565, 2.67], [8.873, 7.141, 7.73], [7.342, 0.104, 3.874], [10.227, 4.931, 2.076], [2.239, 6.852, 8.468], [7.486, 0.613, 9.034], [2.618, 4.083, 6.281], [4.873, 7.846, 6.308], [0.152, 1.402, 7.141], [0.249, 6.526, 10.297], [6.97, 2.324, 8.794], [6.269, 7.242, 5.476], [7.734, 5.906, 8.188], [3.98, 3.627, 2.196], [2.831, 9.134, 4.436], [1.22, 5.511, 9.087], [10.214, 5.549, 5.374]], "Mo": [[2.496, 1.385, 10.32], [9.296, 2.456, 1.248], [10.525, 4.375, 10.58], [1.8, 1.83, 5.452], [0.304, 7.785, 8.489], [6.312, 1.056, 5.807], [6.712, 1.615, 0.29], [3.658, 3.38, 4.391], [3.776, 0.289, 3.99], [10.64, 8.554, 0.475], [9.28, 10.155, 2.801], [2.79, 8.683, 2.069], [1.335, 5.735, 6.702], [6.458, 9.377, 10.228], [0.418, 9.962, 6.506], [3.458, 4.98, 8.445], [9.249, 2.144, 8.938], [0.26, 0.087, 9.058], [3.634, 5.828, 2.906], [4.201, 0.07, 0.901], [8.701, 6.813, 9.944], [5.492, 1.739, 2.917], [5.189, 0.882, 8.731], [2.604, 8.164, 6.619], [1.557, 7.344, 4.335], [8.366, 1.924, 4.392], [4.301, 2.596, 6.768], [0.973, 4.581, 3.931], [1.11, 10.42, 3.896], [2.61, 4.078, 0.244], [4.245, 7.771, 8.648], [1.241, 3.141, 8.237], [9.855, 5.12, 7.965], [8.075, 5.412, 1.337], [2.473, 2.064, 2.433], [10.313, 3.295, 5.983], [4.767, 8.167, 4.073], [7.921, 5.812, 5.961], [6.57, 5.995, 3.552], [4.627, 9.995, 6.38], [1.274, 6.33, 1.726], [5.148, 3.345, 9.686], [4.517, 5.769, 5.881], [5.512, 4.709, 1.059], [6.732, 7.874, 7.58], [9.666, 6.923, 3.319]]}}, "structure_relaxed_by_dft": {"cubic_cell_side_angstrom": 10.758, "positions_angstrom": {"Al": [[6.348, 9.99, 2.085], [8.668, 0.559, 6.75], [8.171, 8.155, 1.423], [7.279, 3.349, 2.478], [7.628, 8.512, 4.184], [3.454, 6.552, 0.15], [8.822, 9.299, 8.475], [10.169, 7.566, 6.053], [8.976, 4.433, 3.891], [10.72, 2.019, 3.455], [7.837, 4.156, 9.85], [7.821, 3.111, 6.96], [6.311, 3.803, 5.05], [6.109, 6.334, 9.85], [0.669, 0.337, 1.25], [2.177, 9.276, 10.091], [2.588, 0.639, 7.722], [8.945, 10.653, 0.091], [5.959, 4.824, 7.669], [5.525, 7.456, 1.518]], "B": [[5.312, 4.198, 3.175], [2.704, 5.23, 4.901], [9.989, 6.396, 0.999], [10.439, 8.837, 4.347], [4.333, 9.831, 9.615], [4.158, 8.653, 0.082], [0.919, 3.958, 1.818], [5.403, 9.55, 8.31], [10.349, 1.04, 5.386], [0.969, 2.572, 0.821], [7.708, 1.086, 2.428], [4.269, 2.429, 0.928], [3.306, 2.725, 8.911], [6.869, 10.208, 7.726], [0.275, 2.081, 10.179], [2.458, 10.417, 5.739], [5.825, 10.132, 4.312], [0.546, 8.485, 2.79], [8.875, 7.153, 7.708], [7.366, 0.016, 3.879], [10.22, 4.95, 2.081], [2.184, 6.829, 8.488], [7.527, 0.561, 8.969], [2.659, 4.098, 6.336], [4.762, 7.888, 6.277], [0.094, 1.434, 7.148], [0.299, 6.564, 10.373], [7.076, 2.278, 8.929], [6.242, 7.294, 5.457], [7.744, 5.936, 8.218], [3.987, 3.587, 2.219], [2.877, 9.121, 4.657], [1.142, 5.53, 9.065], [10.203, 5.485, 5.388]], "Mo": [[2.514, 1.389, 10.346], [9.265, 2.35, 1.288], [10.547, 4.387, 10.602], [1.779, 1.851, 5.479], [0.247, 7.793, 8.553], [6.134, 1.192, 5.602], [6.798, 1.519, 0.325], [3.737, 3.307, 4.466], [3.77, 0.174, 3.766], [10.699, 8.556, 0.612], [9.271, 10.14, 2.775], [2.89, 8.735, 2.095], [1.354, 5.751, 6.672], [6.497, 9.407, 10.209], [0.377, 10.022, 6.521], [3.424, 5.033, 8.55], [9.299, 2.161, 8.895], [0.309, 0.105, 9.037], [3.628, 5.731, 2.907], [4.217, 0.06, 0.866], [8.758, 6.867, 9.929], [5.468, 1.768, 2.845], [5.253, 0.896, 8.682], [2.416, 8.272, 6.795], [1.741, 7.272, 4.344], [8.294, 1.908, 4.42], [4.356, 2.719, 6.893], [0.949, 4.503, 3.945], [1.154, 10.394, 3.879], [2.665, 4.071, 0.268], [4.228, 7.766, 8.602], [1.282, 3.136, 8.216], [9.836, 5.092, 7.955], [8.053, 5.466, 1.343], [2.406, 2.064, 2.442], [10.246, 3.264, 6.022], [4.766, 8.178, 3.993], [7.926, 5.876, 5.941], [6.578, 6.015, 3.543], [4.601, 10.015, 6.319], [1.313, 6.316, 1.771], [5.233, 3.285, 9.708], [4.498, 5.85, 5.885], [5.571, 4.658, 1.022], [6.66, 7.85, 7.579], [9.735, 6.93, 3.336]]}}, "run_times": ["tight r²SCAN relaxation in our DFT code, 5 runs (100 atoms): 18 to 31 s each on 16 vCPUs (AMD EPYC, Intel Xeon).", "r²SCAN relaxations in our DFT code at a strain of each sign, 20 runs (100 atoms): 30 to 119 s each on 16 vCPUs (AMD EPYC, Intel Xeon)."]}